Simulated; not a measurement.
{"formula": "Ag2ZnSiS4", "space_group": "Pmn2_1", "property": "Seebeck coefficient against doping and temperature", "of": {"carriers": "holes"}, "method": {"name": "Boltzmann equation at a constant relaxation time, on r²SCAN's bands with spin–orbit coupling", "program": "The DFT code and BoltzTraP2 26.3.1", "known_error": "In our only tests with gaps over 1 eV in r²SCAN, on three oxides and TiCoSb, whose gaps reach 2.2 eV, it fell short of all 14 measured coefficients, typically by a third."}, "notes": ["BoltzTraP2 interpolated the bands from 140 k-points that symmetry leaves distinct, and misses further points near the edges by about 1 meV.", "Each mass is that of one parabolic band with as many holes and the same conductivity or Seebeck coefficient.", "The values without an axis are for grains of all orientations side by side.", "While one sign of carrier conducts, the coefficient depends on how the relaxation time changes with energy, and not on its length. The second set of values has scattering in proportion to the density of states, which in doped crystals missed measurements by more, nearly always falling short, and sometimes had the wrong sign.", "Doping only moves the Fermi level in the static crystal's bands, which is crude at 10²¹ per cm³. Phonon drag and polarons are left out, and whether the crystal can be so doped or so heated isn't calculated.", "The remaining notes are on the crystal's structure and ground state.", "r²SCAN puts Cu's and Ag's filled d levels too high, so such a compound's gap is typically 0.6 to 1.1 eV too narrow, and can close."], "structure": {"cell": {"a": 7.321, "b": 7.045, "c": 6.444}, "sites": [["Ag", "4b", 0.2395, 0.1662, 0], ["Zn", "2a", 0, 0.3614, 0.4809], ["Si", "2a", 0, 0.6637, 0.9849], ["S", "2a", 0, 0.3909, 0.8452], ["S", "2a", 0, 0.6522, 0.3152], ["S", "4b", 0.2387, 0.8196, 0.8904]], "relaxed_in": "r²SCAN", "starting_structure": "a calculated one from the Open Quantum Materials Database"}, "values": {"net_doping_per_cm3": [1e+18, 1e+19, 1e+20, 1e+21], "seebeck_coefficient_microvolt_per_K": {"300 K": [554, 357, 178, 64], "600 K": [664, 466, 274, 110], "900 K": [719, 521, 325, 142]}, "seebeck_coefficient_with_scattering_by_density_of_states_microvolt_per_K": {"300 K": [485, 289, 113, 21], "600 K": [583, 386, 195, 51], "900 K": [644, 446, 251, 82]}, "seebeck_coefficient_by_axis_microvolt_per_K": {"a": {"300 K": [553, 357, 178, 64], "600 K": [664, 466, 274, 111], "900 K": [718, 520, 324, 140]}, "b": {"300 K": [557, 360, 181, 66], "600 K": [668, 471, 279, 117], "900 K": [727, 529, 333, 152]}, "c": {"300 K": [552, 356, 178, 56], "600 K": [657, 459, 267, 93], "900 K": [710, 512, 316, 133]}}, "conductivity_over_relaxation_time_1e18_per_ohm_m_s": {"300 K": [0.024, 0.24, 2.3, 19], "600 K": [0.021, 0.21, 2.0, 17], "900 K": [0.017, 0.17, 1.7, 14]}, "conductivity_over_relaxation_time_by_axis_1e18_per_ohm_m_s": {"a": {"300 K": [0.051, 0.51, 4.9, 40], "600 K": [0.044, 0.44, 4.3, 36], "900 K": [0.037, 0.37, 3.6, 31]}, "b": {"300 K": [0.012, 0.12, 1.2, 10], "600 K": [0.011, 0.11, 1.1, 9.2], "900 K": [0.0094, 0.094, 0.93, 8.1]}, "c": {"300 K": [0.009, 0.089, 0.86, 7.0], "600 K": [0.0076, 0.075, 0.73, 5.8], "900 K": [0.006, 0.06, 0.59, 4.7]}}, "fermi_level_below_the_valence_band_top_eV": {"300 K": [-0.1, -0.04, 0.04, 0.18], "600 K": [-0.26, -0.14, -0.02, 0.16], "900 K": [-0.46, -0.28, -0.1, 0.12]}, "conductivity_mass_in_electron_masses": {"300 K": [1.2, 1.2, 1.2, 1.5], "600 K": [1.3, 1.4, 1.4, 1.7], "900 K": [1.6, 1.6, 1.7, 1.9]}, "seebeck_mass_in_electron_masses": {"300 K": [1.6, 1.6, 1.7, 2.2], "600 K": [1.9, 1.9, 1.9, 2.0], "900 K": [1.9, 1.9, 1.9, 1.9]}, "highest_power_factor_over_relaxation_time_1e10_W_per_m_K2_s": {"300 K": 9.1, "600 K": 22, "900 K": 30}, "doping_at_that_power_factor_per_cm3": {"300 K": 4e+20, "600 K": 5e+20, "900 K": 7e+20}, "seebeck_coefficient_at_that_power_factor_microvolt_per_K": {"300 K": 99, "600 K": 150, "900 K": 174}, "with_a_coefficient_of_at_least_100_microvolt_per_K": {"highest_power_factor_over_relaxation_time_1e10_W_per_m_K2_s": {"300 K": 9.1}, "doping_at_that_power_factor_per_cm3": {"300 K": 4e+20}, "seebeck_coefficient_at_that_power_factor_microvolt_per_K": {"300 K": 101}}, "gap_of_these_bands_eV": 1.85}, "ground_state": {"method": "r²SCAN", "program": "dft", "energy_above_hull_meV_per_atom": 14, "magnetic_order": "none"}, "notes_on_the_results": {"notes": ["The bands have a gap of 1.85 eV, against a gap of 1.85 eV without spin–orbit coupling.", "Within 0.3 eV of their top, the valence bands have maxima at Γ (one valley) and at Γ (one valley, 0.09 eV lower).", "The highest power factor is sought among the dopings of 10¹⁷ to 10²¹ per cm³ that give the coefficient the carriers' own sign, and leave the Fermi level within 0.5 eV of the gap. At 300 K its coefficient is under 100 μV/K in size, so the carriers' own conduction of heat would leave a poor thermoelectric.", "The remaining notes are on the crystal's structure and ground state.", "The crystal lies 14 meV per atom above another structure of this formula, one from the Materials Project in space group Pc."]}, "run_times": {"this_property": ["r²SCAN+SOC single point with band energies, 3 runs (16 atoms, 36 k-points): from 28 s (bands at 30 k-points) to 72 s (bands at 92 k-points) on 16 vCPUs (AMD EPYC), summing to 2.3 min.", "BoltzTraP2, band interpolation and Boltzmann transport (16 atoms, 22 bands, 140 irreducible k-points): 5 s on 4 vCPUs (Intel Xeon).", "BoltzTraP2, band interpolation and search for valleys (16 atoms, 22 bands, 140 irreducible k-points): 2 s on 4 vCPUs (Intel Xeon).", "Together these used 38 vCPU-minutes."]}}